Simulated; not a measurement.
{"material": "Na on CdZnTe₂(110)", "family": "semiconductors under one contact", "design": {"semiconductor": "CdZnTe2", "face": "(110)", "contact": "Na"}, "name": "Na on CdZnTe₂(110)", "semiconductor": "CdZnTe2", "semiconductor_face": "(110)", "contact": "Na", "contact_structure": "bcc", "contact_space_group": "Im-3m", "spin": "none, so any magnetic order is left out", "terminating_element": null, "segregated_element": null, "method": "Periodic cells of alternating semiconductor and contact, each with two interfaces and its own orientation of the contact, which takes the strain. The learned potential PET-MAD chose each cell's endings and arrangement. Our DFT code then relaxed all but the semiconductor's middle in r²SCAN (PAW, 480 eV). A barrier joins r²SCAN's Fermi level to the bulk's HSE06 band edges through the electrostatic potential in that middle, with spin–orbit coupling in the valence edge. It and the interface energy are means of the cell's two interfaces. The interface energy is against the bulk semiconductor and the strained contact, whose strain energy is the learned potential's, at the chemical potentials given, which are in the middle of any range that is left free, and against the pure element for any added atoms. That with no reservoir has each cell at the potentials that favour it least, of those that the two crystals allow with the difference between the two mixed elements held as given. A relaxation has settled once its forces are under 0.12 eV/Å and the next step promises under 0.03 eV, or once they are under 0.35 eV/Å and two steps have gained under 0.03 eV.", "check_against_measurements": {"summary": "The calculated electron barriers were compared with 84 published values, for cleanly laid metals and a few silicides on 16 semiconductors, and their difference between two semiconductors under one contact was 0.42 eV off (root mean square), or 0.38 eV without two partly finished cases. Diamond, SiC, GaN and ZnO were then set aside, as their barriers had been 0.6 to 1.2 eV off in separate checks of changing the contact, and on the other eleven it was 0.30 eV off, against 0.58 eV for predicting none, with barriers that were 0.16 eV too low on average, and nearly 0.4 eV on ZnS, ZnTe and CdTe. The difference between two contacts on one III–V crystal was worse than predicting none, and so was that between two nitrides or other such compounds on Si or Ge. On Ge, counting a later comparison, six of the seven contacts that were calculated under 0.35 eV measure 0.49 to 0.60. The ordered alloys, InAs, GaSb, AlSb, AlP, BP, BAs, BeTe, CdSe, the polar faces of CdS, compound contacts on any of these but Si and Ge, hole barriers, interface energies and the effect of changing the face are unchecked.", "properties": {"electron barrier": {"bar": "missed, with an error in a change of 0.42 eV, against a bar of 0.40 and 1.50 for predicting no change, once two partly finished cases are counted", "least_change_taken_as_resolved": "0.45 eV"}}, "failed": {"a barrier's change between two contacts on one III–V crystal": "an error in a change of 0.22 eV, against a bar of 0.40 and 0.17 for predicting no change", "a barrier's change between two nitrides or other such compounds on Si or Ge": "an error in a change of 0.36 eV, against a bar of 0.40 and 0.26 for predicting no change"}}, "notes": ["every interface is clean and at 0 K; the search lets the outer 3 to 4 Å of each crystal mix, which for a reactive metal can take up most or all of the contact, as that may be only 11 Å thick", "the search is short and can miss the lowest arrangement, and the barriers have no image lowering or band bending", "the k-mesh is shifted to leave out the zone's centre, so states at a band's very edge aren't sampled; a negative barrier means that the Fermi level lies in the band, and its size is rough", "VASP supplied the band edges' small steps from the k-mesh to the true extrema, and the spin–orbit shift", "the two mixed elements' chemical potentials differ as the energies of formation of CdTe and ZnTe do, or as nearly as the contact allows", "CdZnTe₂ is an ordered crystal, which stands for the alloy with equal parts", "a parent compound's calculated gap is 0.2 to 0.4 eV too narrow, so this crystal's is probably narrower than the real alloy's"], "caution": "Some of these results are doubtful; see the notes after them.", "electron_barrier_eV": 0.4, "hole_barrier_eV": 1.07, "hse06_band_gap_eV": 1.48, "interface_energy_J_per_m2": -2.91, "interface_energy_with_no_reservoir_J_per_m2": -2.37, "values_are": "means over the cells", "cells_without_a_result": 0, "barrier_standard_error_eV": 0.14, "barrier_standard_error_is": "from the 0.14 eV by which such a contact's cells usually scatter", "chemical_potentials_against_the_elements_eV": {"Cd": -0.56, "Zn": -0.56, "Te": -0.56, "Na": 0.0}, "cells": [{"contact_face": "(110)", "contact_strains_percent": [6.8, 5.8], "area_angstrom2": 57.0, "formula": "Cd11Na21Te30Zn12", "electron_barrier_eV": 0.4, "hole_barrier_eV": 1.07, "interface_energy_J_per_m2": -2.91, "depth_of_the_deepest_atom_whose_bonding_differs_from_the_bulks_angstrom": 4.6, "k_mesh": [4, 4, 1], "largest_force_eV_per_angstrom": 0.113, "relaxation_settled": true, "thickest_mixed_layer_angstrom": 8.6, "contact_atoms": 21, "contact_atoms_over_3.6_angstrom_from_the_semiconductors": 0, "structure_from_the_learned_potential": {"lattice_angstrom": [[4.468, 6.376, 0.0], [-4.468, 6.376, 0.0], [-0.022, 4.285, 40.811]], "species": ["Te", "Te", "Na", "Na", "Na", "Na", "Te", "Na", "Te", "Te", "Na", "Na", "Na", "Zn", "Zn", "Na", "Cd", "Te", "Cd", "Te", "Zn", "Te", "Zn", "Te", "Te", "Cd", "Te", "Cd", "Zn", "Te", "Zn", "Te", "Te", "Cd", "Te", "Cd", "Zn", "Te", "Zn", "Te", "Te", "Cd", "Te", "Cd", "Zn", "Te", "Zn", "Te", "Te", "Cd", "Te", "Cd", "Zn", "Zn", "Te", "Te", "Na", "Cd", "Te", "Na", "Na", "Na", "Te", "Na", "Te", "Na", "Na", "Na", "Te", "Te", "Na", "Na", "Na", "Na"], "cartesian_positions_angstrom": [[-0.573, 3.121, -18.736], [-0.552, 10.891, -18.214], [-2.171, 5.231, -17.174], [1.136, 8.406, -17.004], [1.333, 4.022, -16.555], [-0.328, 0.956, -16.391], [-1.941, 7.703, -15.35], [-0.287, 10.17, -15.126], [-1.772, 3.564, -14.489], [2.482, 5.94, -14.057], [-0.396, 6.016, -13.333], [1.252, 3.187, -13.215], [-3.54, 5.789, -12.976], [1.867, 8.166, -12.703], [-0.44, 8.451, -11.627], [0.018, 1.674, -10.181], [1.952, 9.434, -10.308], [-0.138, 4.881, -10.226], [2.332, 3.448, -10.18], [0.085, 11.509, -9.994], [-4.421, 6.439, -7.669], [-2.181, 7.931, -7.876], [-0.012, 6.284, -7.907], [2.201, 7.847, -7.857], [0.0, 11.288, -5.585], [2.234, 3.188, -5.585], [0.0, 4.912, -5.585], [2.234, 9.564, -5.585], [-4.468, 6.376, -3.351], [-2.234, 7.841, -3.351], [0.0, 6.376, -3.351], [2.234, 7.841, -3.351], [0.0, 11.288, -1.117], [2.234, 3.188, -1.117], [0.0, 4.912, -1.117], [2.234, 9.564, -1.117], [-4.468, 6.376, 1.117], [-2.234, 7.841, 1.117], [0.0, 6.376, 1.117], [2.234, 7.841, 1.117], [0.0, 11.288, 3.351], [2.234, 3.188, 3.351], [0.0, 4.912, 3.351], [2.234, 9.564, 3.351], [-4.468, 6.376, 5.585], [-2.234, 7.841, 5.585], [0.0, 6.376, 5.585], [2.234, 7.841, 5.585], [0.043, 11.331, 7.851], [2.235, 3.266, 7.682], [-0.046, 4.94, 7.812], [2.223, 9.489, 7.908], [-4.339, 6.547, 10.059], [-0.117, 6.412, 10.112], [-2.198, 8.087, 10.052], [2.242, 7.86, 10.219], [2.264, 4.702, 10.577], [-0.79, 4.931, 12.16], [0.353, 11.486, 12.358], [1.292, 1.541, 12.937], [1.399, 8.625, 13.074], [2.498, 4.31, 14.271], [-0.463, 3.408, 14.568], [-2.668, 5.399, 15.179], [-0.812, 7.92, 15.05], [1.119, 1.972, 16.939], [-0.099, 5.607, 17.029], [-0.203, 9.78, 17.272], [-2.914, 5.529, 18.398], [1.874, 4.288, 18.964], [-0.739, 4.72, 20.46], [2.195, 6.702, 20.956], [-3.036, 7.953, 20.342], [0.051, 9.99, 20.412]]}, "structure_relaxed_in_r2scan": {"lattice_angstrom": [[4.468, 6.376, 0.0], [-4.468, 6.376, 0.0], [-0.037, 4.277, 40.825]], "species": ["Te", "Te", "Na", "Na", "Na", "Na", "Te", "Na", "Te", "Te", "Na", "Na", "Na", "Zn", "Zn", "Na", "Cd", "Te", "Cd", "Te", "Zn", "Te", "Zn", "Te", "Te", "Cd", "Te", "Cd", "Zn", "Te", "Zn", "Te", "Te", "Cd", "Te", "Cd", "Zn", "Te", "Zn", "Te", "Te", "Cd", "Te", "Cd", "Zn", "Te", "Zn", "Te", "Te", "Cd", "Te", "Cd", "Zn", "Zn", "Te", "Te", "Na", "Cd", "Te", "Na", "Na", "Na", "Te", "Na", "Te", "Na", "Na", "Na", "Te", "Te", "Na", "Na", "Na", "Na"], "cartesian_positions_angstrom": [[-0.569, 3.135, -18.769], [-0.566, 10.893, -18.246], [-2.189, 5.205, -17.158], [1.069, 8.372, -16.954], [1.318, 4.046, -16.538], [-0.35, 0.98, -16.372], [-1.954, 7.698, -15.425], [-0.29, 10.129, -15.032], [-1.783, 3.566, -14.529], [2.467, 5.955, -14.108], [-0.392, 6.038, -13.35], [1.201, 3.163, -13.23], [-3.554, 5.828, -12.958], [1.927, 8.179, -12.641], [-0.432, 8.473, -11.744], [0.017, 1.63, -10.214], [2.043, 9.456, -10.318], [-0.103, 4.953, -10.196], [2.319, 3.426, -10.244], [0.1, 11.451, -9.989], [-4.414, 6.431, -7.677], [-2.194, 7.936, -7.871], [-0.009, 6.314, -7.901], [2.226, 7.852, -7.845], [0.0, 11.288, -5.585], [2.234, 3.188, -5.585], [0.0, 4.912, -5.585], [2.234, 9.564, -5.585], [-4.468, 6.376, -3.351], [-2.234, 7.841, -3.351], [0.0, 6.376, -3.351], [2.234, 7.841, -3.351], [0.0, 11.288, -1.117], [2.234, 3.188, -1.117], [0.0, 4.912, -1.117], [2.234, 9.564, -1.117], [-4.468, 6.376, 1.117], [-2.234, 7.841, 1.117], [0.0, 6.376, 1.117], [2.234, 7.841, 1.117], [0.0, 11.288, 3.351], [2.234, 3.188, 3.351], [0.0, 4.912, 3.351], [2.234, 9.564, 3.351], [-4.468, 6.376, 5.585], [-2.234, 7.841, 5.585], [0.0, 6.376, 5.585], [2.234, 7.841, 5.585], [0.045, 11.326, 7.849], [2.226, 3.268, 7.676], [-0.046, 4.944, 7.809], [2.23, 9.485, 7.905], [-4.333, 6.551, 10.042], [-0.119, 6.41, 10.12], [-2.194, 8.084, 10.046], [2.247, 7.864, 10.221], [2.269, 4.697, 10.575], [-0.795, 4.932, 12.154], [0.353, 11.49, 12.35], [1.29, 1.546, 12.933], [1.399, 8.622, 13.077], [2.484, 4.347, 14.269], [-0.469, 3.39, 14.582], [-2.674, 5.394, 15.166], [-0.817, 7.921, 15.037], [1.117, 1.968, 16.93], [-0.093, 5.6, 17.013], [-0.197, 9.768, 17.272], [-2.906, 5.519, 18.394], [1.878, 4.293, 18.945], [-0.737, 4.712, 20.473], [2.179, 6.702, 20.984], [-3.055, 7.954, 20.35], [0.039, 10.008, 20.451]]}}], "notes_on_the_results": {"notes": ["in cell 1 the two interfaces together are rich in the semiconductor's anions, as the search could choose among a face's endings and add atoms; a real contact with fewer to draw on could have another barrier", "in cell 1 none of the contact's atoms is clear of the semiconductor's, so the Fermi level is the reacted layer's, which needn't be a metal", "in its cell the two crystals have mixed, so the interface isn't abrupt: the barrier there is that of the mixed layer found, and not of the contact's own crystal and face, and the interface energy includes the heat of that reaction, as far as this thin cell and short search let it go", "the search could add or remove atoms at the chemical potentials given, as if from a reservoir, and the interface energy includes what that gained; had the two crystals been their only source, with pure elements left over or the alloy's proportions shifted, the same cells would give −2.37 J/m², or less if those elements reacted in turn"]}, "run_times": ["structure search with the learned potential PET-MAD, 3 runs (74 to 153 atoms): 337 to 858 s each on 16 vCPUs (AMD EPYC, Intel Xeon).", "r²SCAN relaxation in our DFT code (74 atoms): 150 s on 16 vCPUs (Intel Xeon).", "r²SCAN single point in our DFT code (74 atoms): 1,267 s on 16 vCPUs (Intel Xeon)."]}